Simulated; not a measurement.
{"formula": "NbMo14Cr", "space_group": "P4/mmm", "property": "relaxed structure and formation energy", "method": {"name": "r²SCAN", "program": "dft", "known_error": "On alloys and other crystals with few anions or none in our tests, it missed measured formation enthalpies by 0.05 eV per atom and volumes by 1.5% on average. Its competing phases and elements may have used any of our builds. Put on one zero, their energies agreed within 0.13 meV per atom in nine of ten, but about one magnetic run in fifty ended in another state."}, "notes": ["A learned potential took the relaxation's first steps, and DFT finished it. No distortion of lower symmetry was looked for, except any that an order of spins or orbitals brings, so the crystal may be unstable against one.", "The hull is built from a list of measured and predicted phases of these elements, in the same method. Most of those were relaxed by a learned potential and then loosely by DFT, which in a few left the potential's cell as it was.", "In our tests the cohesive energies of 22 transition metals missed by 0.4 eV per atom on average, and a compound carries its elements' errors in proportion.", "The states at the Fermi level are averaged over about 0.1 eV.", "A label such as Mo1 counts that element's sites, in the structure's order.", "The formation energy is relative to bcc Nb, bcc Mo and antiferromagnetic bcc Cr.", "Our list of phases has no other structure of this formula, so none was compared.", "r²SCAN puts the magnetic metals Cr, Fe and Co too low in energy beside many of their compounds, so one that has been made can seem unstable, most of all where that element is among its competing phases. In our tests, the formation energies of CoSb, Co₂P, Zr₂Co, HfCo₂, FeGe, FeSi and Cr₃Si lay about 0.1 to 0.2 eV per atom above measured ones, but those of Pt's alloys with Cr or Fe (CrPt₃, FePt, FePt₃ and Fe₃Pt) lay about as far below.", "This is the lowest state found from 12 collinear starts. The list's distances and energies, per Cr, are from rougher runs with fewer k-points, on the structure relaxed from parallel spins."], "caution": "Some of these results are doubtful; see the notes after them.", "structure": {"cell": {"a": 6.287, "c": 6.285}, "sites": [["Nb", "1a", 0, 0, 0], ["Mo", "1b", 0, 0, 0.5], ["Mo", "1d", 0.5, 0.5, 0.5], ["Mo", "2e", 0, 0.5, 0.5], ["Mo", "2f", 0, 0.5, 0], ["Mo", "8r", 0.2532, 0.2532, 0.2492], ["Cr", "1c", 0.5, 0.5, 0]], "relaxed_in": "r²SCAN", "before_relaxation": {"source": "a calculated one from the Alexandria database", "space_group": "P4/mmm", "cell": {"a": 6.322, "c": 6.321}, "sites": [["Nb", "1a", 0, 0, 0], ["Mo", "1b", 0, 0, 0.5], ["Mo", "1d", 0.5, 0.5, 0.5], ["Mo", "2e", 0, 0.5, 0.5], ["Mo", "2f", 0, 0.5, 0], ["Mo", "8r", 0.2533, 0.2533, 0.2492], ["Cr", "1c", 0.5, 0.5, 0]]}}, "values": {"formation_energy_eV_per_atom": 0.017, "energy_above_hull_meV_per_atom": 42, "cohesive_energy_eV_per_atom": 5.53, "band_gap_eV": 0.0, "states_at_fermi_level_per_eV_per_atom": 0.47, "unenhanced_sommerfeld_coefficient_mJ_per_K2_per_mol_of_atoms": 1.11, "density_g_per_cm3": 9.95, "volume_Å3_per_atom": 15.53, "magnetic_order": "none", "list_of_orders": [{"order": "parallel spins (0.7 μB on Cr)", "energy_meV_per_magnetic_atom": 0}, {"order": "no moments", "energy_meV_per_magnetic_atom": 20}, {"order": "spins opposed in 2/3 of the Cr–Cr pairs at 6.29 Å (0.3 μB on Cr)", "energy_meV_per_magnetic_atom": 21}], "dimensions_of_bonding": 3, "is_polar": false, "nearest_neighbours_Å": {"Mo–Cr": 2.7, "Mo–Mo": 2.7, "Nb–Mo": 2.74}, "neighbours": {"Nb": "14 Mo (8 at 2.74 and 6 at 3.14 Å)", "Mo1": "12 Mo (8 at 2.75 and 4 at 3.14 Å) and 2 Nb at 3.14 Å", "Mo2": "12 Mo (8 at 2.70 and 4 at 3.14 Å) and 2 Cr at 3.14 Å", "Mo3": "14 Mo (8 at 2.73 and 6 at 3.14 Å)", "Mo4": "10 Mo (8 at 2.72 and 2 at 3.14 Å), 2 Nb at 3.14 Å and 2 Cr at 3.14 Å", "Mo5": "1 Cr at 2.70 Å, 12 Mo (6 at 2.70 to 2.75 and 6 at 3.10 to 3.18 Å) and 1 Nb at 2.74 Å", "Cr": "14 Mo (8 at 2.70 and 6 at 3.14 Å)"}, "lowest_mixture_of_other_formulas": [{"formula": "NbMo15", "space_group": "Pm-3m", "share_of_atoms": 0.875, "formation_energy_eV_per_atom": -0.026, "structure_is_by_analogy": true}, {"formula": "NbMo7", "space_group": "P4/mmm", "share_of_atoms": 0.062, "formation_energy_eV_per_atom": -0.048, "structure_is_from": "OQMD"}, {"formula": "Cr", "share_of_atoms": 0.062}], "energy_above_that_mixture_meV_per_atom": 42}, "notes_on_the_results": {"notes": ["With fewer k-points, parallel spins kept moments of up to 0.7 μB, which their final run lost."]}, "run_times": {"relaxation_and_ground_state": ["The learned potential PET-OMat, first guess at the structure, which DFT may not use (16 atoms): 8 s on 4 vCPUs (AMD EPYC).", "r²SCAN single point, 4 runs (16 atoms): from 15 s (128 k-points, light settings) to 42 s (128 k-points, spin-polarised, light settings) on 4 vCPUs (Intel Xeon), summing to 2.0 min.", "r²SCAN single point, 8 runs: from 18 s (32 atoms, 54 k-points, spin-polarised, light settings) to 69 s (16 atoms, 864 k-points, spin-polarised) on 16 vCPUs, summing to 5.2 min.", "r²SCAN relaxation, 10 runs: from 11 s (16 atoms, 150 k-points, 5 steps) to 4.1 min (16 atoms, 864 k-points, spin-polarised, 5 steps) on 16 vCPUs, summing to 13 min.", "r²SCAN single point, 6 runs (spin-polarised, light settings): from 42 s (32 atoms, 4×4×4 k-mesh) to 5.8 min (64 atoms, 32 k-points) on 16 vCPUs, summing to 12 min.", "r²SCAN single point, 2 runs (16 atoms, spin-polarised, light settings): 78 s (108 k-points) and 81 s (128 k-points) on 4 vCPUs (Intel Xeon).", "r²SCAN relaxation, 2 runs (32 atoms, 72 k-points, spin-polarised, 5 steps): 3.3 to 4.8 min each on 16 vCPUs (AMD EPYC).", "r²SCAN single point with band energies (16 atoms, 200 k-points, bands at 100 k-points): 11 s on 16 vCPUs (AMD EPYC).", "Together these used 11 vCPU-hours."]}}